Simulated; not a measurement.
{"fragment": "Cl", "formula": "Cl", "covered_by": "CH2CHCH2*, 7 in the cell, or 4.4 a nm²", "face": "MnP-type RhSi(011)", "about": "Part of a network of reactions for the thermal atomic layer deposition of RhSi on itself. The slab was cut from the crystal at rev-vdW-DF2's lattice (a = 5.570, b = 3.107, c = 6.393 Å), and is 7.0 Å thick, with its lowest 50% of atoms held and Si outermost. In rev-vdW-DF2 it had the lowest surface energy of 38 endings of 9 low-index faces that aren't polar, each in its smallest cell, at chemical potentials midway between those of the film's equilibria with its two neighbouring solids. In rev-vdW-DF2's tests of this slab with Cl, CO and an adatom, a finer k-mesh than the energies' moved an energy of adsorption by up to 0.02 eV (1.2%), and more held layers by 0.05 eV (3.8%), where the percentages are of those energies' mean size. The film is taken to be this form of the crystal, though it may grow in another, or be amorphous.", "method": "Plane-wave PAW DFT in our DFT code. rev-vdW-DF2 made the structures and vibrations, from starts that learned potentials proposed, and r²SCAN+rVV10, optB88-vdW and RPBE are single points on those structures. optB88-vdW is close kin to rev-vdW-DF2, so their agreement shows little. RPBE has no dispersion, so it binds large fragments too weakly, to the slab and to each other. A star marks what is adsorbed. Energies are electronic, with no zero-point energy unless they say so. PET-MAD ran with D3 dispersion. The slab is Rh48Si48, with its lowest 48 atoms held, in a cell of 1.58 nm² by 25 Å, with a dipole correction. Its k-mesh is 2×2 shifted for structures and 2×2 shifted for energies, which are extrapolated from a Gaussian smearing of 0.2 eV. Each energy had a search for lower electronic states. rev-vdW-DF2's also tested for a magnet, and the other methods have spin only where it found one. In a bond or a structure the slab's atoms are marked (s) and the layer's (l), and z is from the slab's highest atom under the layer alone. Atoms count as bonded within 1.22 times the sum of their covalent radii plus 0.1 Å, and hollows of different stacking aren't told apart. Wavenumbers are with the slab held still, so by the reduced mass the stretch of a bond to one of its atoms is too low, by up to about half where that atom is much the lighter. The layer is held still too, so the stretch of a heavy atom's bond to one of its light atoms can be several times too low. The layer's copies are spectators, and whatever the equation names is added to them. Every structure has that same count, which stay whole on the slab but are arranged anew, and its energy is taken against the layer alone, as its own search arranged it, which needn't be the lowest way. What is added can squeeze the spectators into the rest of a small cell, which can cost more than on a wide face at this coverage. Only a metal atom that is added, bare or in a complex, may bond to spectators, and not if one of its ligands is their like. Any other bond to one counts as another species, and so as another step. Whether such a layer would form, or last at a process's temperature, isn't tested here.", "the_layer_alone_in_rev-vdW-DF2": {"copies_by_their_bonds": {"C to 1 Si": 4, "C to 1 Rh (×2); C to 1 Si": 2, "C to 1 Rh; C to 1 Si (×2)": 1}}, "known_errors": ["Against 9 binding energies of H, O and small molecules on Ru, Rh and Ir, derived from measurements, the mean absolute error was 0.33 eV (29% of the mean size) in rev-vdW-DF2, 0.49 (43%) in r²SCAN+rVV10, 0.33 (29%) in optB88-vdW and 0.29 (25%) in RPBE. In rev-vdW-DF2, all of them were too strong. RPBE's error is mostly that of NH₃ and two alkanes, which it binds too weakly or not at all. In rev-vdW-DF2, 7 differences between them of over 0.2 eV (0.61 on average) were 25% off, and 100% had the right sign. So rev-vdW-DF2 missed our pass mark (0.2 eV and 25%, with differences under 50% off and 85% right in sign). Trends between faces are barely tested. No measured case had a halogen, a precursor or a large ligand, or was on Mo or a compound.", "That check is of clean faces. Among spectators only two values were checked, water's binding among O on Ru and CO's barrier to burning among O on Rh (with 0.44 of a layer, against the measured 0.5), and the mean absolute error was 0.18 eV (20% of the mean size) in rev-vdW-DF2, 0.33 (37%) in r²SCAN+rVV10, 0.18 (21%) in optB88-vdW and 0.27 (30%) in RPBE. These are too few for a pass.", "A lower arrangement may exist. A fragment that is no step's reactant has seldom had such a start.", "Of 161 random states and tops on covered faces, a search twice as long from another seed found one lower by over 0.1 eV for 29 (18%), by 1.12 eV at most, and only a higher one for 25. It found one for 1 of the 2 that had none.", "In 14 random cases with no spin in the narrower cells, VASP's r²SCAN+rVV10 gave the saddles' heights over their two ends within 0.008 eV of this program's on average (1.0% of their mean size), and 0.04 eV at worst."], "search": "The learned potential PET-MAD relaxed 60 starts, and then 32 changes to the lowest. Another learned potential relaxed the lowest again. DFT relaxed 5 of the proposed structures.", "reaction": "Cl(g) → Cl*", "its_energy_eV": {"covered": {"rev-vdW-DF2": -2.9, "r²SCAN+rVV10": -3.0, "optB88-vdW": -2.92, "RPBE": -2.0, "range": "1.00 eV, 37% of their mean size (0.10 eV without RPBE)", "signs": "agree"}, "clean": {"rev-vdW-DF2": -3.63, "r²SCAN+rVV10": -3.73, "optB88-vdW": -3.63, "RPBE": -3.3}}, "rise_from_the_clean_face_eV": {"rev-vdW-DF2": 0.73, "r²SCAN+rVV10": 0.73, "optB88-vdW": 0.72, "RPBE": 1.3, "range": "0.58 eV, 67% of their mean size (0.01 eV without RPBE)", "signs": "agree"}, "in_rev-vdW-DF2": {"bonded": "Cl to 1 Si", "bonded_on_the_clean_face": "Cl to 1 Si", "bonds_to_the_slab_Å": {"Cl1–Si(s)": [2.15]}, "bader_charge_e": -0.73, "work_function_eV": {"the_layer_alone": 4.34, "with_it": 4.37}, "to_the_nearest_spectators_Å": ["Cl1–H(l) 2.39", "Cl1–H(l) 2.46", "Cl1–H(l) 3.02"], "structure_Å": "Cl1 0.00 0.00 2.10; Si(s) 0.14 -0.03 -0.05; H(l) 2.15 0.99 1.73; H(l) 0.20 -2.45 2.10; H(l) -2.61 1.38 1.48"}, "run_times": ["a search for a fragment's layers with the learned potential PET-MAD (208 atoms): 9,397 s on 16 vCPUs (AMD EPYC).", "anneals by molecular dynamics, and relaxations with a learned potential, and not DFT (152 atoms): 125 s on one shared H100.", "relaxations with a learned potential, and not DFT, 2 runs (152 to 153 atoms): 3 s each on one shared H100.", "rev-vdW-DF2 relaxation of a slab in our DFT code, 10 runs (152 to 153 atoms): 181 to 674 s each on 16 vCPUs (AMD EPYC, Intel Xeon).", "rev-vdW-DF2 single point on a slab in our DFT code, with a search for lower electronic states, 3 runs (152 to 153 atoms): 43 to 495 s each on 16 vCPUs (AMD EPYC, Intel Xeon).", "a search for a fragment's poses with the learned potential PET-MAD (97 atoms): 72 s on 16 vCPUs (AMD EPYC).", "a search for a fragment's poses among spectators with the learned potential PET-MAD (153 atoms): 669 s on 16 vCPUs (AMD EPYC).", "r²SCAN+rVV10 single point on a slab in our DFT code, with a search for lower electronic states, 2 runs (152 to 153 atoms): 167 to 252 s each on 16 vCPUs (AMD EPYC).", "optB88-vdW single point on a slab in our DFT code, with a search for lower electronic states, 2 runs (152 to 153 atoms): 68 to 130 s each on 16 vCPUs (AMD EPYC, Intel Xeon).", "RPBE single point on a slab in our DFT code, with a search for lower electronic states, 2 runs (152 to 153 atoms): 49 to 58 s each on 16 vCPUs (AMD EPYC, Intel Xeon).", "rev-vdW-DF2 force constants of an adsorbate by finite differences in our DFT code (153 atoms): 183 s on 16 vCPUs (Intel Xeon)."]}